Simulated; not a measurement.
{"material": "Cu(111) on CaF₂(110) (fluorite structure)", "family": "metal films on oxides and halides", "design": {"metal": "Cu(111)", "substrate": "CaF2(110)"}, "interface": "Cu(111) on CaF₂(110) (fluorite structure)", "metal_structure": "fcc", "model": "A clean film on a clean face, at 0 K. It is strained to a common cell with at least six of its atoms to a layer, and never to a smaller one or a multiple of that, even where the two lattices match, so it usually meets the face at many different sites. The work of adhesion is the work to part them, or twice the metal's surface energy if that is less. The contact angle follows from it by the Young–Dupré equation.", "method": "r²SCAN+rVV10 with PAW at 450 eV, in the DFT code. The learned potential PET-MAD searched for the face's reconstruction and the film's placing, and DFT relaxed the lowest that it found, with the ceramic's lower half held and the film's outer layers rigid. There is no dipole correction. Each material's crystal and surface energy, and an insulator's band edges, were calculated once beforehand, and aren't among this design's timed runs.", "check_against_measurements": {"summary": "The work of adhesion was compared with published wetting, mostly read at second hand (Harding 1970, Ogino 1973, Li 1992, Gladkikh 2015, and others). Nearly all is of liquid drops, whose works were divided by 0.78, the median ratio of the liquids' measured tensions to the calculated surface energies. On 46 pairs, changes were 0.73 J/m² off, against 0.84 for predicting none, but changes of substrate alone were no better than predicting none, and Fe, Co and Ni on silica came out about 1 J/m² too low. So the least change is supported only for a change of metal. A single contact angle, fitted to all pairs, does better, at 0.60. Pairs that reacted in the laboratory were left out, though some are allowed here, such as Ti on MgO. The angle was not scored, and the height and the barrier are unchecked. Three pairs that were found later, on Y₂O₃ and BaTiO₃, were missed by 0.4 to 0.6 J/m², and leave those figures nearly as they are. Only 16 of the listed crystals were compared, so the rest are unchecked, as are films of Sb, Bi and compounds.", "properties": {"work of adhesion": {"bar": "missed, with an error in a change of 0.73 J/m² where at most 0.45 was allowed, and 73% of signs right where 80% were needed", "least_change_taken_as_resolved": "0.8 J/m²"}}, "failed": {"a work of adhesion's change between two substrates": "an error in a change of 0.68 J/m², against a bar of 0.45 and 0.60 for predicting no change"}}, "work_of_adhesion_J_per_m2": 0.51, "work_to_part_J_per_m2": 0.51, "work_to_part_before_sides_relax_J_per_m2": 0.58, "work_to_part_by_PET_MAD_J_per_m2": 0.39, "given_back_as_sides_relax_J_per_m2": {"film": 0.05, "ceramic": 0.02}, "contact_angle_degrees": 136, "metal_surface_energy_J_per_m2": 1.85, "ceramic_surface_energy_mean_of_both_faces_J_per_m2": 0.86, "first_layer_above_highest_ceramic_atom_angstrom": 2.52, "first_layer_to_nearest_ceramic_atom": {"Cu–F": {"least_angstrom": 2.38, "mean_angstrom": 2.93, "film_atoms": 15, "film_atoms_near_the_least": 6, "near_means_within_angstrom": 0.35}, "Cu–Ca": {"least_angstrom": 2.88, "mean_angstrom": 3.35, "film_atoms": 15, "film_atoms_near_the_least": 5, "near_means_within_angstrom": 0.35}}, "in_the_top_angstrom_of_a_cell_of_the_bare_face": "2 F and 1 Ca", "area_angstrom2": 83.0, "film_principal_strains": [0.014, -0.0065], "angle_as_laid_between_film_shortest_in_plane_bond_and_face_shortest_repeat_degrees": 25.2, "k_mesh": [4, 2, 1], "electron_barrier_with_HSE06_edges_eV": 4.57, "ceramic_HSE06_gap_on_its_mesh_eV": 9.53, "barrier_range_over_the_middle_atoms_eV": 0.25, "barrier_definition": "The bulk's HSE06 conduction edge, lined up on the electrostatic potential at the slab's middle atoms, less the slab's r²SCAN+rVV10 Fermi level. The range is the span of those atoms' line-ups. That span is between single sites of a thin, relaxed slab, and isn't the mean's error. In 173 test designs the innermost atoms alone moved the mean by at most about 0.25 eV.", "bulk_HSE06_and_r2SCAN_edges_seconds_on_16_CPUs": 4, "structure_relaxed_by_PET_MAD": {"cell_angstrom": [[3.83, 5.416, 0.0], [-11.489, 5.416, 0.0], [0.0, 0.0, 27.425]], "elements": ["F", "F", "F", "F", "F", "F", "F", "F", "Ca", "Ca", "Ca", "Ca", "F", "F", "F", "F", "F", "F", "F", "F", "Ca", "Ca", "Ca", "Ca", "F", "F", "F", "F", "F", "F", "F", "F", "Ca", "Ca", "Ca", "Ca", "F", "F", "F", "F", "F", "F", "F", "F", "Ca", "Ca", "Ca", "Ca", "F", "F", "F", "F", "F", "F", "F", "F", "Ca", "Ca", "Ca", "Ca", "Cu", "Cu", "Cu", "Cu", "Cu", "Cu", "Cu", "Cu", "Cu", "Cu", "Cu", "Cu", "Cu", "Cu", "Cu", "Cu", "Cu", "Cu", "Cu", "Cu", "Cu", "Cu", "Cu", "Cu", "Cu", "Cu", "Cu", "Cu", "Cu", "Cu", "Cu", "Cu", "Cu", "Cu", "Cu", "Cu", "Cu", "Cu", "Cu", "Cu", "Cu", "Cu", "Cu", "Cu", "Cu", "Cu", "Cu", "Cu", "Cu", "Cu", "Cu", "Cu", "Cu", "Cu", "Cu", "Cu", "Cu", "Cu", "Cu", "Cu"], "positions_angstrom": [[-5.745, 9.543, 5.501], [-5.745, 4.127, 5.501], [1.915, 4.127, 5.501], [-1.915, 4.127, 5.501], [-5.745, 6.711, 5.5], [-1.915, 6.711, 5.5], [-9.575, 6.711, 5.5], [-1.915, 1.294, 5.5], [-7.66, 5.419, 5.657], [-3.83, 5.419, 5.657], [-0.0, 0.002, 5.657], [-0.0, 5.419, 5.657], [-7.66, 6.778, 7.443], [-3.83, 6.778, 7.443], [-0.0, 1.362, 7.443], [-0.0, 6.778, 7.443], [-7.66, 9.474, 7.443], [-7.66, 4.058, 7.443], [-0.0, 4.058, 7.443], [-3.83, 4.058, 7.443], [-5.745, 8.126, 7.361], [-5.745, 2.71, 7.361], [1.915, 2.71, 7.361], [-1.915, 2.71, 7.361], [-5.745, 9.478, 9.341], [-5.745, 4.062, 9.341], [1.915, 4.062, 9.341], [-1.915, 4.062, 9.341], [-5.745, 6.77, 9.341], [-1.915, 6.77, 9.341], [-9.574, 6.77, 9.341], [-1.915, 1.354, 9.341], [-7.66, 5.416, 9.342], [-3.83, 5.416, 9.342], [0.0, 0.0, 9.342], [0.0, 5.416, 9.342], [-7.682, 6.793, 11.244], [-3.816, 6.763, 11.274], [0.007, 1.384, 11.296], [-0.0, 6.772, 11.324], [-7.677, 9.492, 11.277], [-7.646, 4.044, 11.238], [-0.006, 4.065, 11.322], [-3.83, 4.036, 11.281], [-5.747, 8.127, 11.277], [-5.761, 2.698, 11.291], [1.928, 2.727, 11.298], [-1.916, 2.71, 11.3], [-5.726, 9.543, 13.169], [-5.8, 4.034, 13.261], [1.964, 4.15, 13.332], [-1.946, 4.072, 13.342], [-5.766, 6.718, 13.177], [-1.978, 6.691, 13.35], [-9.505, 6.813, 13.314], [-1.894, 1.353, 13.349], [-7.658, 5.416, 13.026], [-3.898, 5.396, 13.069], [0.059, 0.023, 13.081], [-0.006, 5.42, 13.126], [-8.997, 7.181, 15.646], [-9.253, 9.721, 15.662], [-6.646, 6.181, 15.836], [-6.943, 8.684, 15.798], [-11.043, 5.778, 15.937], [-4.332, 5.102, 15.931], [-4.608, 7.607, 15.78], [-8.709, 4.688, 15.843], [-2.055, 4.006, 15.601], [-2.281, 6.559, 15.643], [-6.371, 3.681, 15.676], [0.19, 2.891, 15.826], [-0.034, 5.438, 15.963], [-4.096, 2.57, 15.816], [-1.828, 1.439, 15.602], [-9.519, 5.906, 17.846], [-9.775, 8.416, 17.775], [-7.21, 4.795, 17.815], [-7.513, 7.336, 17.806], [-7.756, 9.841, 17.845], [-4.929, 3.735, 17.848], [-5.183, 6.283, 17.869], [-5.453, 8.775, 17.838], [-2.599, 2.653, 17.748], [-2.821, 5.178, 17.796], [-3.123, 7.702, 17.751], [-0.354, 1.58, 17.849], [-0.591, 4.081, 17.856], [-0.847, 6.659, 17.857], [1.501, 5.54, 17.808], [-10.101, 4.56, 19.869], [-10.356, 7.087, 19.869], [-7.803, 3.476, 19.869], [-8.058, 6.004, 19.869], [-8.313, 8.531, 19.869], [-5.505, 2.393, 19.869], [-5.76, 4.921, 19.869], [-6.016, 7.448, 19.869], [-3.207, 1.31, 19.869], [-3.462, 3.837, 19.869], [-3.718, 6.365, 19.869], [-0.909, 0.227, 19.869], [-1.164, 2.754, 19.869], [-1.42, 5.282, 19.869], [0.878, 4.198, 19.869], [-8.909, 7.207, 21.925], [-9.164, 9.735, 21.925], [-6.611, 6.124, 21.925], [-6.866, 8.652, 21.925], [-10.952, 5.763, 21.925], [-4.313, 5.041, 21.925], [-4.569, 7.568, 21.925], [-8.654, 4.68, 21.925], [-2.015, 3.958, 21.925], [-2.271, 6.485, 21.925], [-6.356, 3.597, 21.925], [0.282, 2.874, 21.925], [0.027, 5.402, 21.925], [-4.058, 2.513, 21.925], [-1.76, 1.43, 21.925]]}, "structure_relaxed_by_DFT": {"cell_angstrom": [[3.83, 5.416, 0.0], [-11.489, 5.416, 0.0], [0.0, 0.0, 27.425]], "elements": ["F", "F", "F", "F", "F", "F", "F", "F", "Ca", "Ca", "Ca", "Ca", "F", "F", "F", "F", "F", "F", "F", "F", "Ca", "Ca", "Ca", "Ca", "F", "F", "F", "F", "F", "F", "F", "F", "Ca", "Ca", "Ca", "Ca", "F", "F", "F", "F", "F", "F", "F", "F", "Ca", "Ca", "Ca", "Ca", "F", "F", "F", "F", "F", "F", "F", "F", "Ca", "Ca", "Ca", "Ca", "Cu", "Cu", "Cu", "Cu", "Cu", "Cu", "Cu", "Cu", "Cu", "Cu", "Cu", "Cu", "Cu", "Cu", "Cu", "Cu", "Cu", "Cu", "Cu", "Cu", "Cu", "Cu", "Cu", "Cu", "Cu", "Cu", "Cu", "Cu", "Cu", "Cu", "Cu", "Cu", "Cu", "Cu", "Cu", "Cu", "Cu", "Cu", "Cu", "Cu", "Cu", "Cu", "Cu", "Cu", "Cu", "Cu", "Cu", "Cu", "Cu", "Cu", "Cu", "Cu", "Cu", "Cu", "Cu", "Cu", "Cu", "Cu", "Cu", "Cu"], "positions_angstrom": [[-5.745, 9.543, 5.501], [-5.745, 4.127, 5.501], [1.915, 4.127, 5.501], [-1.915, 4.127, 5.501], [-5.745, 6.711, 5.5], [-1.915, 6.711, 5.5], [-9.575, 6.711, 5.5], [-1.915, 1.294, 5.5], [-7.66, 5.419, 5.657], [-3.83, 5.419, 5.657], [-0.0, 0.002, 5.657], [-0.0, 5.419, 5.657], [-7.66, 6.778, 7.443], [-3.83, 6.778, 7.443], [-0.0, 1.362, 7.443], [-0.0, 6.778, 7.443], [-7.66, 9.474, 7.443], [-7.66, 4.058, 7.443], [-0.0, 4.058, 7.443], [-3.83, 4.058, 7.443], [-5.745, 8.126, 7.361], [-5.745, 2.71, 7.361], [1.915, 2.71, 7.361], [-1.915, 2.71, 7.361], [-5.745, 9.478, 9.341], [-5.745, 4.062, 9.341], [1.915, 4.062, 9.341], [-1.915, 4.062, 9.341], [-5.745, 6.77, 9.341], [-1.915, 6.77, 9.341], [-9.574, 6.77, 9.341], [-1.915, 1.354, 9.341], [-7.66, 5.416, 9.342], [-3.83, 5.416, 9.342], [0.0, 0.0, 9.342], [0.0, 5.416, 9.342], [-7.672, 6.788, 11.214], [-3.818, 6.773, 11.232], [-0.01, 1.373, 11.248], [0.012, 6.774, 11.269], [-7.67, 9.479, 11.231], [-7.65, 4.048, 11.213], [-0.015, 4.063, 11.267], [-3.82, 4.047, 11.246], [-5.745, 8.126, 11.284], [-5.749, 2.703, 11.296], [1.918, 2.719, 11.297], [-1.916, 2.71, 11.323], [-5.736, 9.543, 13.116], [-5.77, 4.077, 13.172], [1.935, 4.149, 13.203], [-1.932, 4.087, 13.268], [-5.755, 6.714, 13.118], [-1.94, 6.696, 13.22], [-9.548, 6.765, 13.185], [-1.9, 1.342, 13.276], [-7.66, 5.419, 13.005], [-3.867, 5.414, 13.035], [0.035, 0.006, 13.035], [-0.001, 5.419, 13.071], [-8.946, 7.226, 15.729], [-9.201, 9.762, 15.737], [-6.631, 6.186, 15.844], [-6.903, 8.704, 15.802], [-10.99, 5.806, 15.919], [-4.328, 5.103, 15.92], [-4.591, 7.615, 15.798], [-8.68, 4.717, 15.851], [-2.032, 4.017, 15.656], [-2.279, 6.553, 15.723], [-6.371, 3.674, 15.738], [0.24, 2.92, 15.824], [-0.001, 5.458, 15.947], [-4.084, 2.574, 15.819], [-1.79, 1.462, 15.648], [-9.514, 5.91, 17.859], [-9.776, 8.425, 17.808], [-7.212, 4.807, 17.838], [-7.494, 7.35, 17.828], [-7.746, 9.859, 17.847], [-4.932, 3.735, 17.849], [-5.185, 6.281, 17.869], [-5.445, 8.785, 17.84], [-2.61, 2.653, 17.776], [-2.843, 5.176, 17.82], [-3.13, 7.708, 17.8], [-0.353, 1.584, 17.84], [-0.598, 4.089, 17.847], [-0.852, 6.651, 17.857], [1.488, 5.546, 17.833], [-10.114, 4.543, 19.876], [-10.369, 7.07, 19.876], [-7.816, 3.46, 19.876], [-8.071, 5.987, 19.876], [-8.326, 8.515, 19.876], [-5.518, 2.376, 19.876], [-5.773, 4.904, 19.876], [-6.028, 7.431, 19.876], [-3.22, 1.293, 19.876], [-3.475, 3.82, 19.876], [-3.73, 6.348, 19.876], [-0.922, 0.21, 19.876], [-1.177, 2.737, 19.876], [-1.433, 5.265, 19.876], [0.865, 4.182, 19.876], [-8.922, 7.191, 21.932], [-9.177, 9.718, 21.932], [-6.624, 6.107, 21.932], [-6.879, 8.635, 21.932], [-10.965, 5.746, 21.932], [-4.326, 5.024, 21.932], [-4.582, 7.552, 21.932], [-8.667, 4.663, 21.932], [-2.028, 3.941, 21.932], [-2.284, 6.468, 21.932], [-6.369, 3.58, 21.932], [0.27, 2.858, 21.932], [0.014, 5.385, 21.932], [-4.071, 2.497, 21.932], [-1.773, 1.413, 21.932]]}, "run_times": ["search of a film's placings with PET-MAD (120 atoms): 87 s on 16 vCPUs (AMD EPYC).", "r²SCAN+rVV10 relaxation of a slab, 5 runs (60 to 120 atoms): 37 to 384 s each on 16 vCPUs (AMD EPYC, Intel Xeon).", "r²SCAN+rVV10 levels of a slab (120 atoms): 80 s on 16 vCPUs (AMD EPYC)."]}